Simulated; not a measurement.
{"formula": "Na5TlBr6", "space_group": "C2/m", "property": "Bader charges", "method": {"name": "r²SCAN+rVV10, with Bader's analysis of the density", "program": "our DFT code", "known_error": "In our tests on over 100 crystals, our DFT code's and VASP's mean charges of an element differed by 0.01 e in the median, and by about 0.3 e at most, in perchlorates, where our DFT code's match a calculation with all the electrons."}, "notes": ["A Bader charge is not an oxidation state: in a salt it's usually smaller, and in an alloy it also counts how the atoms share the space.", "Our own script averages the atoms' charges, and gives any maximum of the density on a bond between two like atoms of a non-metal or metalloid to those atoms.", "The values leave out spin–orbit coupling.", "The remaining notes are on the crystal's structure and ground state.", "Without spin–orbit coupling, the gap in r²SCAN+rVV10 of a halide of Tl or Pb is typically about 10% too narrow.", "With spin–orbit coupling a gap in r²SCAN+rVV10 is usually too narrow, so it needn't be nearer the real one than the gap without."], "values": {"mean_charges_e": {"Na": 0.88, "Tl": 0.64, "Br": -0.84}, "mean_basin_volumes_Å3": {"Na": 9.8, "Tl": 30.3, "Br": 42.0}}, "structure": {"cell": {"a": 7.422, "b": 12.836, "c": 7.391, "beta": 109.68}, "sites": [["Na", "2a", 0, 0, 0], ["Na", "4g", 0, 0.3384, 0], ["Na", "4h", 0, 0.1681, 0.5], ["Tl", "2d", 0, 0.5, 0.5], ["Br", "4i", 0.2343, 0, 0.7641], ["Br", "8j", 0.2346, 0.1776, 0.2404]], "relaxed_in": "r²SCAN+rVV10", "starting_structure": "a calculated one from the Alexandria database"}, "ground_state": {"method": "r²SCAN+rVV10", "program": "our DFT code", "energy_above_hull_meV_per_atom": 25, "magnetic_order": "none"}, "run_times": {"this_property": ["Our DFT code, r²SCAN+rVV10 single point with Bader charges (12 atoms, 5×5×5 k-mesh): 15 s on 16 vCPUs (Intel Xeon)."]}}